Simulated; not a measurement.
{"formula": "BaCo4Sb12", "space_group": "Im-3", "property": "magnetic ground state among collinear orders", "method": {"name": "r²SCAN", "program": "dft", "known_error": "On metals of V to Ni other than oxides and halides in our tests, it told rightly whether a magnet has a net moment or is an antiferromagnet in 82 of 96, made strong magnets' net moments 14% too large on average, and gave moments to 13 of 22 that have no magnetic order. Its competing phases and elements may have used any of our builds. Put on one zero, their energies agreed within 0.13 meV per atom in nine of ten, but about one magnetic run in fifty ended in another state."}, "notes": ["The moments are spins alone, and a site's is that within a sphere whose radius is about 0.4 of its atom's shortest bond.", "The values with spin–orbit coupling rest on a further run, with no atom moved and the spins started along c. All the others leave it out.", "The polarisation is averaged over about 0.1 eV.", "r²SCAN puts the magnetic metals Cr, Fe and Co too low in energy beside many of their compounds, so one that has been made can seem unstable, most of all where that element is among its competing phases.", "r²SCAN can give a metal moments that are too large, or that the real one lacks, and can choose the wrong order."], "caution": "Some of these results are doubtful; see the notes after them.", "values": {"magnetic_order": "ferromagnetic", "kind_of_order_is_decided_in_this_method": true, "net_moment_μB_per_formula_unit": 2.0, "magnetisation_T": 0.06, "site_moments_μB": {"Co": 0.63}, "spin_polarisation_at_fermi_level_percent": 100, "whole_band_gap_of_the_insulating_spin_eV": 0.84, "with_spin_orbit": {"sizes_of_spin_moments_μB": {"Co": 0.63}, "net_spin_moment_μB_per_formula_unit": 2.0}, "without_it_on_the_same_k_points": {"sizes_of_spin_moments_μB": {"Co": 0.63}, "net_spin_moment_μB_per_formula_unit": 2.0}, "list_of_orders": [{"order": "parallel spins", "energy_meV_per_magnetic_atom": 0}, {"order": "spins opposed in 1/6 of the Co–Co pairs at 4.60 Å and 1/3 at 6.51 Å", "energy_meV_per_magnetic_atom": 23}, {"order": "spins opposed in 1/3 of the Co–Co pairs at 4.60 Å and 2/3 at 6.51 Å (0.5 μB on Co)", "energy_meV_per_magnetic_atom": 29}, {"order": "spins opposed in 1/3 of the Co–Co pairs at 4.60 Å and half at 6.51 Å (0.4 μB on Co)", "energy_meV_per_magnetic_atom": 33}]}, "structure": {"cell": {"a": 9.209}, "sites": [["Ba", "2a", 0, 0, 0], ["Co", "8c", 0.25, 0.25, 0.25], ["Sb", "24g", 0, 0.162, 0.3402]], "relaxed_in": "r²SCAN", "starting_structure": "a calculated one from the Alexandria database"}, "ground_state": {"method": "r²SCAN", "program": "dft", "energy_above_hull_meV_per_atom": 39}, "notes_on_the_results": {"notes": ["By their coarse meshes of k-points, the list's energies can be several meV off.", "This is the lowest state found from seven collinear starts. The list's distances and energies, per Co, are from rougher runs with fewer k-points, on the structure relaxed from parallel spins. With the two compared states relaxed and with the full k-points, the best other state of short period (spins opposed in 1/3 of the pairs at 4.60 Å and 2/3 at 6.51 Å) lies 29 meV per Co higher. An order that turns over less often, as with two layers up and two down, or unevenly, as with one spin in four, lies closer to parallel spins, at +23 meV per Co in the rougher runs, but isn't counted as the best other state. The list leaves out further states, from +38 up.", "It is a half-metal, with its gap in the minority spin."]}}